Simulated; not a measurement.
{"material": "amorphous SiO₂/largely crystalline HfO₂ with an oxide layer of 50% Sm and 50% V", "family": "dipole layers between amorphous silica and largely crystalline hafnia", "design": {"dopant": "Sm", "codopant": "V", "share": 50}, "added_cations_1e14_per_cm2": {"Sm": 3.63, "V": 3.63}, "method": "Learned potentials made this structure. NEP89 quenched the two films, and PET-MAD relaxed them, and then, with every mass set to 25 u, melted the middle of the stack at 5000 K, held it at 3200 K for 4.5 ps, cooled it to 1400 K in 9 ps and then to 100 K, and relaxed it. r²SCAN in our DFT code at 500 eV (PAW, Γ point, dipole correction) then relaxed it for up to 12 steps, towards 0.12 eV/Å. Atoms tagged 0 stayed where the potentials put them, and those tagged 2 moved as one body. The undoped stacks' and crystalline oxides' values were calculated beforehand in our DFT code, with the same PAW files. A threshold shift is the vacuum step of a blank, which is the same stack with a layer of HfO₂, less this stack's. The learned potential is poor for open 4f shells, so it melted Y in place of Sm, and only the DFT relaxation tells the two apart. There Sm is trivalent, with its 4f electrons held in the core, so their levels are left out of the gap.", "check_against_measurements": "This method missed its check: for six elements, differences between mean shifts were 0.32 V off, where 0.25 was allowed and predicting no change gives 0.44. That supports a large change's direction, and not its size. The other quantities are unchecked. No measured shift was compared for Sm. No measured shift was compared for V.", "limits": "There is no silicon channel, gate metal or fixed charge, and the layer was put at the interface by hand. The potentials have no explicit long-range electrostatics. PET-MAD's energies favour large dipoles more than r²SCAN's do, so it probably exaggerates differences between layers. The slab's free faces can set its gap. The melt's height is fixed by an assumed volume for each oxide, which the added thickness mostly repeats.", "note": "This is one small glass. Its step scatters from glass to glass by 0.6 to 1.2 V, depending on the layer, so only the mean of many is a prediction. A state's shares are as our DFT code divides it among the atoms, and another division would give other shares.", "caution": "Some of these results are doubtful; see the notes after them.", "zero_of_the_shifts": "The blank only adds HfO₂ to HfO₂, which should shift nothing, yet its vacuum step lies 0.26 ± 0.05 V from that of the stack with no layer, for an unknown cause. So the zero of these shifts is unsure by about that much, and those from the blank were mostly more negative than the measured ones. This layer's mean shift is negative from the blank and positive from the stack with no layer, so the calculation doesn't show which way it moves a threshold.", "threshold_shift_of_all_cells_V": {"mean": -0.241, "standard_error": 0.066, "cells": 127, "mean_from_the_stack_with_no_layer": 0.026}, "r2SCAN": {"vacuum_step_hafnia_less_silica_eV": -0.044, "slab_gap_eV": 2.676, "highest_filled_state_shares": {"Si": 0.0, "O": 0.95, "Hf": 0.05, "Sm": 0.0, "V": 0.0}, "lowest_empty_state_shares": {"Si": 0.01, "O": 0.29, "Hf": 0.02, "Sm": 0.0, "V": 0.69}, "threshold_shift_V": -1.484, "largest_force_left_eV_per_angstrom": 0.172, "dopants": {"Sm": {"effective_coordination_number": 5.23, "oxygen_bond_angstrom": 2.293, "share_of_its_oxygens_on_Si": 0.35, "share_of_its_oxygens_on_Hf": 0.48}, "V": {"effective_coordination_number": 3.74, "oxygen_bond_angstrom": 1.706, "share_of_its_oxygens_on_Si": 0.07, "share_of_its_oxygens_on_Hf": 0.67}}, "Si_O_Si_bridges": 45, "oxygens_on_one_Si": 6, "O_O_bonds": 0}, "structure_from_the_learned_potentials": {"cell_angstrom": [10.5, 10.5, 30.0], "elements": "Si O O O O O O O O O Si O Si O O Si Si Si O O O O Si O O O O O Si O O Si O O O Si Si O O O O O O O O Si O Si O O Si Si Si O Si Si Si Si O O Si O O Si O O O Si O O Si O O O Hf Hf Hf O O Hf Hf O O O O Hf O O O Hf O O Hf O O O Hf O O Hf Hf Hf O Hf O O O O Hf O Hf O O O Hf Hf O O O O Hf O Hf O Hf O O O O Hf O O O O O O O Hf O O O O Hf Hf O O O O Sm Sm O O O V O O O Sm V O O Sm V O O O V O", "tags": "101111111000101100001001001001001111110001001000101111111000110011000111211211111111222211121212121221211221222221112122212122121222112111211222111111111111111111111111", "positions_angstrom": [[6.571, 5.909, 12.066], [1.604, 3.578, 8.813], [9.057, 1.506, 9.993], [0.663, 2.712, 11.096], [7.984, 5.105, 11.863], [8.081, 9.613, 10.005], [0.422, 9.118, 12.915], [5.616, 5.177, 10.925], [5.602, 9.264, 10.629], [5.848, 6.997, 9.175], [1.526, 3.075, 7.28], [8.261, 9.441, 5.548], [10.336, 1.289, 10.962], [1.726, 1.472, 7.214], [9.92, 6.755, 12.028], [0.558, 7.884, 11.919], [8.939, 3.014, 6.194], [4.393, 4.19, 7.222], [9.164, 0.213, 7.671], [5.529, 4.785, 6.163], [4.168, 0.857, 10.871], [5.599, 0.946, 6.377], [9.341, 0.075, 6.054], [1.884, 5.752, 16.531], [7.541, 5.536, 7.733], [2.897, 3.779, 6.616], [3.957, 6.966, 14.944], [0.413, 10.182, 5.792], [8.28, 0.438, 8.992], [1.924, 7.198, 12.428], [4.138, 5.215, 8.454], [7.196, 8.347, 6.181], [1.898, 4.798, 11.155], [6.925, 7.476, 11.766], [0.825, 0.298, 10.176], [0.846, 0.111, 13.365], [1.473, 9.42, 9.645], [3.481, 5.236, 12.934], [1.435, 9.415, 8.032], [3.192, 10.084, 6.144], [8.231, 4.339, 5.491], [2.242, 0.729, 12.706], [5.116, 2.912, 7.917], [6.744, 0.899, 8.707], [8.482, 6.782, 9.815], [7.1, 5.345, 6.173], [7.702, 2.66, 7.218], [7.386, 6.855, 8.676], [2.964, 9.221, 10.194], [7.171, 6.848, 5.493], [0.873, 4.018, 10.161], [4.806, 5.935, 9.739], [3.942, 0.874, 12.516], [10.011, 4.827, 10.095], [4.362, 10.014, 9.987], [9.101, 5.856, 10.973], [7.081, 9.073, 11.249], [1.708, 10.411, 6.776], [7.702, 8.119, 7.71], [9.097, 1.572, 5.403], [4.443, 5.628, 14.262], [1.234, 3.806, 14.669], [4.488, 10.1, 8.373], [6.295, 1.896, 7.515], [0.62, 8.228, 10.33], [4.224, 4.234, 15.106], [5.653, 8.899, 6.198], [4.717, 10.113, 6.764], [10.487, 3.394, 6.705], [4.132, 2.41, 12.922], [2.77, 6.06, 11.748], [3.598, 6.652, 10.525], [4.582, 5.973, 24.597], [8.839, 6.028, 20.807], [2.428, 4.174, 20.472], [6.021, 9.476, 23.07], [1.74, 0.758, 16.779], [10.038, 4.635, 16.614], [1.069, 9.362, 20.746], [0.028, 9.111, 18.86], [2.494, 7.67, 20.518], [3.9, 7.66, 18.947], [0.954, 0.282, 14.933], [6.31, 6.099, 20.817], [2.14, 5.975, 24.546], [0.77, 2.475, 23.065], [9.833, 9.475, 24.597], [4.906, 0.726, 22.779], [3.794, 4.258, 18.933], [10.194, 2.614, 19.228], [6.277, 9.328, 20.87], [10.155, 7.725, 22.782], [4.908, 9.592, 19.208], [4.907, 7.724, 22.784], [10.452, 1.902, 16.753], [10.156, 4.226, 22.781], [7.81, 7.812, 20.409], [2.14, 2.475, 24.538], [0.788, 0.765, 18.891], [8.686, 4.224, 24.174], [6.024, 2.475, 23.075], [5.039, 2.53, 19.243], [9.833, 5.974, 24.597], [5.001, 5.826, 19.265], [8.963, 9.483, 20.24], [4.906, 4.224, 22.783], [2.182, 0.723, 22.583], [9.03, 4.308, 18.956], [0.772, 5.976, 23.071], [2.14, 9.479, 24.544], [3.434, 4.222, 24.171], [7.391, 2.478, 24.553], [7.434, 4.22, 22.59], [9.429, 9.847, 17.223], [7.683, 4.244, 20.492], [10.26, 5.879, 19.341], [7.434, 0.73, 22.59], [6.258, 2.576, 20.931], [7.433, 7.725, 22.589], [4.581, 9.474, 24.594], [3.434, 0.723, 24.168], [1.258, 7.411, 18.894], [6.02, 5.974, 23.073], [3.529, 2.381, 20.616], [3.435, 7.723, 24.172], [7.391, 9.478, 24.544], [5.317, 6.325, 17.176], [2.184, 4.226, 22.584], [3.572, 5.921, 20.776], [8.686, 7.724, 24.173], [9.834, 2.473, 24.594], [10.155, 0.724, 22.779], [9.219, 7.505, 18.768], [8.906, 2.558, 20.748], [4.582, 2.472, 24.597], [1.033, 2.455, 20.884], [2.356, 2.936, 17.036], [2.294, 0.692, 20.377], [7.391, 5.976, 24.546], [8.5, 1.549, 18.397], [5.997, 0.738, 18.988], [2.184, 7.724, 22.588], [0.771, 9.475, 23.069], [8.687, 0.724, 24.173], [3.56, 9.522, 20.697], [3.455, 1.257, 15.577], [6.291, 4.215, 19.025], [1.038, 4.202, 18.966], [6.547, 9.985, 14.433], [7.653, 0.736, 20.409], [1.042, 5.94, 20.962], [4.876, 9.069, 16.959], [7.035, 8.134, 15.653], [8.974, 0.924, 16.865], [5.145, 2.594, 17.118], [3.435, 0.616, 18.637], [6.601, 8.088, 18.679], [2.217, 3.192, 12.936], [6.087, 7.843, 16.996], [7.49, 9.849, 12.572], [5.915, 5.726, 13.53], [2.925, 7.595, 16.833], [1.074, 4.294, 16.323], [7.79, 0.89, 15.657], [1.633, 9.34, 17.24], [4.736, 10.306, 13.371], [3.862, 2.814, 16.126], [10.193, 0.979, 12.547]]}, "structure_after_r2SCAN": {"cell_angstrom": [10.5, 10.5, 30.0], "elements": "Si O O O O O O O O O Si O Si O O Si Si Si O O O O Si O O O O O Si O O Si O O O Si Si O O O O O O O O Si O Si O O Si Si Si O Si Si Si Si O O Si O O Si O O O Si O O Si O O O Hf Hf Hf O O Hf Hf O O O O Hf O O O Hf O O Hf O O O Hf O O Hf Hf Hf O Hf O O O O Hf O Hf O O O Hf Hf O O O O Hf O Hf O Hf O O O O Hf O O O O O O O Hf O O O O Hf Hf O O O O Sm Sm O O O V O O O Sm V O O Sm V O O O V O", "tags": "101111111000101100001001001001001111110001001000101111111000110011000111211211111111222211121212121221211221222221112122212122121222112111211222111111111111111111111111", "positions_angstrom": [[6.638, 5.907, 12.009], [1.604, 3.578, 8.813], [9.061, 1.55, 9.921], [0.573, 2.805, 11.13], [8.056, 5.124, 11.777], [8.087, 9.634, 10.009], [0.508, 9.115, 13.141], [5.653, 5.166, 10.896], [5.599, 9.274, 10.62], [5.848, 6.997, 9.175], [1.526, 3.075, 7.28], [8.261, 9.441, 5.548], [10.356, 1.349, 10.864], [1.726, 1.472, 7.214], [9.921, 6.852, 12.036], [0.564, 7.986, 12.004], [8.939, 3.014, 6.194], [4.393, 4.19, 7.222], [9.164, 0.213, 7.671], [5.529, 4.785, 6.163], [4.161, 0.907, 10.803], [5.599, 0.946, 6.377], [9.341, 0.075, 6.054], [2.751, 5.67, 16.779], [7.541, 5.536, 7.733], [2.897, 3.779, 6.616], [4.086, 7.056, 14.764], [0.413, 10.182, 5.792], [8.28, 0.438, 8.992], [1.932, 7.228, 12.368], [4.138, 5.215, 8.454], [7.196, 8.347, 6.181], [1.951, 4.796, 11.173], [6.946, 7.477, 11.701], [0.932, 0.506, 10.016], [0.812, 0.197, 13.335], [1.483, 9.532, 9.65], [3.529, 5.28, 12.912], [1.435, 9.415, 8.032], [3.192, 10.084, 6.144], [8.231, 4.339, 5.491], [2.21, 0.728, 12.626], [5.116, 2.912, 7.917], [6.744, 0.899, 8.707], [8.521, 6.837, 9.775], [7.1, 5.345, 6.173], [7.702, 2.66, 7.218], [7.386, 6.855, 8.676], [2.958, 9.25, 10.199], [7.171, 6.848, 5.493], [0.914, 4.063, 10.171], [4.819, 5.926, 9.736], [3.9, 0.933, 12.439], [10.126, 4.981, 10.052], [4.366, 10.033, 9.985], [9.163, 5.944, 10.943], [7.076, 9.092, 11.25], [1.708, 10.411, 6.776], [7.702, 8.119, 7.71], [9.097, 1.572, 5.403], [4.552, 5.667, 14.182], [1.415, 4.114, 15.015], [4.488, 10.1, 8.373], [6.295, 1.896, 7.515], [0.549, 8.487, 10.456], [4.359, 4.273, 15.015], [5.653, 8.899, 6.198], [4.717, 10.113, 6.764], [10.487, 3.394, 6.705], [4.066, 2.473, 12.844], [2.804, 6.082, 11.733], [3.616, 6.669, 10.5], [4.768, 6.097, 24.377], [9.037, 6.168, 20.552], [2.655, 4.294, 20.266], [6.207, 9.6, 22.85], [1.816, 0.943, 16.687], [10.657, 5.694, 16.855], [1.255, 9.475, 20.529], [0.174, 9.267, 18.637], [2.679, 7.794, 20.307], [4.104, 7.797, 18.727], [0.819, 0.77, 14.814], [6.5, 6.226, 20.614], [2.326, 6.099, 24.326], [0.957, 2.6, 22.845], [10.019, 9.599, 24.377], [5.092, 0.85, 22.559], [4.063, 4.398, 18.777], [10.39, 2.771, 19.025], [6.458, 9.431, 20.666], [10.341, 7.85, 22.562], [5.072, 9.678, 19.028], [5.093, 7.848, 22.564], [10.621, 2.281, 16.808], [10.342, 4.35, 22.561], [8.0, 7.93, 20.222], [2.326, 2.6, 24.318], [0.893, 0.873, 18.749], [8.873, 4.348, 23.954], [6.21, 2.599, 22.855], [5.32, 2.742, 19.024], [10.019, 6.099, 24.377], [5.223, 5.989, 19.05], [9.178, 9.569, 20.09], [5.092, 4.348, 22.563], [2.368, 0.847, 22.363], [9.272, 4.448, 18.722], [0.958, 6.1, 22.851], [2.327, 9.603, 24.324], [3.62, 4.347, 23.951], [7.578, 2.602, 24.333], [7.62, 4.345, 22.37], [9.471, 10.191, 17.114], [7.918, 4.402, 20.274], [10.452, 6.067, 19.028], [7.62, 0.855, 22.37], [6.454, 2.759, 20.71], [7.619, 7.849, 22.369], [4.768, 9.598, 24.374], [3.62, 0.848, 23.948], [1.464, 7.616, 18.649], [6.207, 6.098, 22.853], [3.729, 2.434, 20.274], [3.622, 7.848, 23.952], [7.577, 9.603, 24.324], [5.627, 6.416, 16.945], [2.37, 4.351, 22.364], [3.778, 6.065, 20.557], [8.872, 7.849, 23.953], [10.021, 2.598, 24.374], [10.341, 0.849, 22.559], [9.37, 7.683, 18.532], [9.113, 2.723, 20.553], [4.768, 2.597, 24.377], [1.249, 2.627, 20.655], [2.688, 2.95, 17.1], [2.471, 0.773, 20.166], [7.578, 6.1, 24.326], [8.511, 1.901, 18.148], [6.063, 0.862, 18.783], [2.37, 7.849, 22.368], [0.957, 9.599, 22.849], [8.873, 0.849, 23.953], [3.766, 9.634, 20.549], [3.463, 1.368, 15.379], [6.555, 4.398, 18.771], [1.304, 4.312, 18.666], [6.539, 10.189, 14.489], [7.848, 0.849, 20.165], [1.246, 6.044, 20.688], [5.146, 9.192, 16.664], [7.346, 8.234, 15.516], [9.101, 1.27, 16.681], [5.401, 2.556, 16.89], [3.409, 0.407, 18.339], [6.781, 8.217, 18.505], [2.113, 3.236, 13.147], [6.352, 7.936, 16.806], [7.478, 9.855, 12.574], [6.028, 5.7, 13.478], [3.069, 7.88, 16.623], [1.451, 4.662, 16.65], [7.973, 1.245, 15.43], [1.529, 9.508, 16.87], [4.706, 10.368, 13.281], [4.032, 2.854, 16.029], [10.146, 0.869, 12.38]]}, "notes_on_the_results": {"known_limit": "Where our DFT code holds a lanthanide's 4f shell in the core, it uses pslibrary's PAW files with an added f projector. That projector was set by agreement with VASP, so a repeat in VASP isn't wholly independent. "}, "run_times": ["melt and quench of 2 cells with the learned potential PET-MAD, 64 runs (168 atoms): 2,203 to 5,305 s each on 4 vCPUs (AMD EPYC, Intel Xeon).", "r²SCAN relaxation in our DFT code, 128 runs (168 atoms): 153 to 782 s each on 16 vCPUs (AMD EPYC, Intel Xeon).", "HSE06 single point in our DFT code, 4 runs (168 atoms): 536 to 917 s each on 16 vCPUs (AMD EPYC)."]}